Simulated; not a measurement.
{"formula": "LaPd2F8", "space_group": "C2/m", "property": "Bader charges", "method": {"name": "r²SCAN, with Bader's analysis of the density", "program": "our DFT code", "known_error": "In our tests on over 100 crystals, our DFT code's and VASP's mean charges of an element differed by 0.01 e in the median, and by about 0.3 e at most, in perchlorates, where our DFT code's match a calculation with all the electrons."}, "notes": ["A Bader charge is not an oxidation state: in a salt it's usually smaller, and in an alloy it also counts how the atoms share the space.", "Our own script averages the atoms' charges, and gives any maximum of the density on a bond between two like atoms of a non-metal or metalloid to those atoms.", "The remaining notes are on the crystal's structure and ground state.", "r²SCAN can choose the wrong magnetic order, or give one to a crystal that really has none."], "caution": "The crystal's structure or ground state is in some doubt; see the notes after the results.", "values": {"mean_charges_e": {"La": 2.43, "Pd": 1.39, "F": -0.65}, "mean_basin_volumes_Å3": {"La": 18.2, "Pd": 13.7, "F": 14.7}}, "structure": {"cell": {"a": 7.958, "b": 7.82, "c": 5.714, "beta": 113.01}, "sites": [["La", "2a", 0, 0, 0], ["Pd", "4i", 0.4296, 0, 0.7474], ["F", "4i", 0.1893, 0, 0.7595], ["F", "4i", 0.3319, 0, 0.2836], ["F", "8j", 0.0721, 0.2519, 0.2595]], "relaxed_in": "r²SCAN", "starting_structure": "a calculated one from the Alexandria database"}, "ground_state": {"method": "r²SCAN", "program": "our DFT code", "energy_above_hull_meV_per_atom": 49, "magnetic_order": "antiferromagnetic"}, "notes_on_the_results": {"notes": ["The remaining notes are on the crystal's structure and ground state.", "The crystal's relaxation moved far from the starting structure.", "Without a U, the gap in r²SCAN of a compound with moments on an open d shell can be several times too narrow."]}, "run_times": {"this_property": ["Our DFT code, r²SCAN single point with Bader charges (22 atoms, 120 k-points, spin-polarised): 36 s on 16 vCPUs (AMD EPYC)."]}}